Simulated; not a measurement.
{"formula": "Rb3YAc2S6", "space_group": "C2/m", "property": "effective masses", "method": {"name": "r²SCAN+rVV10 without spin–orbit coupling or phonons, as the bare bands' conductivity masses, averaged over each edge's carriers at 300 K", "program": "The DFT code and BoltzTraP2 26.3.1", "known_error": "In our tests against HSE06 with spin–orbit coupling, r²SCAN's mean masses were 8% off for the electrons of 12 semiconductors and 13% off for the holes of nine, which were mostly too light."}, "notes": ["A carrier's mass is the harmonic mean over directions.", "The distance to the next band is the least at one k-point, among the states within 0.1 eV of the edge.", "Spin–orbit coupling on its heavy atoms can change the masses markedly.", "Coordinates of k are in the reciprocal axes of the conventional cell.", "The remaining notes are on the crystal's structure and ground state.", "The gap in r²SCAN+rVV10 is typically 20 to 30% too narrow, by our tests."], "caution": "Some of these results are doubtful; see the notes after them.", "structure": {"cell": {"a": 7.462, "b": 12.925, "c": 8.022, "beta": 108.11}, "sites": [["Rb", "2a", 0, 0, 0], ["Rb", "4g", 0, 0.332, 0], ["Y", "2d", 0, 0.5, 0.5], ["Ac", "4h", 0, 0.1665, 0.5], ["S", "4i", 0.2538, 0, 0.702], ["S", "8j", 0.2243, 0.343, 0.702]], "relaxed_in": "r²SCAN+rVV10", "starting_structure": "a calculated one from the Alexandria database"}, "values": {"electron_mass_mₑ": 0.6, "electron_masses_by_direction_mₑ": {"along b": 0.55, "at 14° from the normal to the bc plane": 0.58, "at 14° from c": 0.69}, "electron_density_of_states_mass_mₑ": 1.2, "effective_density_of_conduction_states_at_300_K_per_cm3": 3.1e+19, "conduction_bottom_at": "zone-boundary point k = (0, 1, 0)", "distance_to_the_next_conduction_band_eV": 0.38, "hole_mass_mₑ": 2.2, "hole_masses_by_direction_mₑ": {"at 2° from a": 1.6, "along b": 1.8, "at 2° from the normal to the ab plane": 4.9}, "hole_density_of_states_mass_mₑ": 3.3, "effective_density_of_valence_states_at_300_K_per_cm3": 1.5e+20, "valence_top_at": "Γ", "distance_to_the_next_valence_band_eV": 0.0}, "ground_state": {"method": "r²SCAN+rVV10", "program": "dft", "energy_above_hull_meV_per_atom": 15, "magnetic_order": "none"}, "notes_on_the_results": {"notes": ["Two bands meet at the valence top, to within 5 meV.", "A check of the slopes at some points suggests that the interpolation makes the holes about 9% too heavy."]}, "run_times": {"this_property": ["r²SCAN+rVV10 single point with band energies, 6 runs (12 atoms, 3×3×3 k-mesh): from 6 s (bands at 28 k-points) to 55 s (bands at 320 k-points) on 16 vCPUs, summing to 2.6 min.", "BoltzTraP2, band interpolation and Boltzmann transport (12 atoms, 9 bands, 597 irreducible k-points): 36 s on 4 vCPUs (AMD EPYC).", "Together these used 45 vCPU-minutes."]}}